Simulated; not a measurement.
{"formula": "YCoSi3", "space_group": "Cmmm", "property": "optical response and colour of a metal", "method": {"name": "r²SCAN", "program": "dft", "known_error": "In our tests on 21 metals, its reflectance near 633 nm missed the measured one by 4 percentage points in the median, but by 19 to 28 in copper, TiN and AuAl₂, and in an earlier test by 38 in VN."}, "notes": ["The spectrum is that of independent particles, without local fields or spin–orbit coupling. The free electrons' damping isn't calculated, but taken as 0.1 eV. The transitions between bands are smeared by 0.1 eV, and their lifetimes, which would smooth peaks and dips, are left out.", "A reflectance is a flat surface's at normal incidence, and the colour is that of its mirror reflection in daylight. They and ε are means over polarisations. The film is free-standing and has that mean ε, and the sunlight is AM1.5G. The sphere is far smaller than the wavelength, and a value for a range is a mean over photon energy.", "The lowest plasmon is taken as the first energy at which ε₁ rises through zero with an ε₂ under 2, or under 5 if that zero is sharp. The strongest peak of energy loss can lie far higher. Over 8 eV ε₁ often grazes zero, so the plasmon can be many eV wide, and another zero could have counted. Its energy hasn't been tested against measurement.", "The remaining notes are on the crystal's structure and ground state.", "r²SCAN puts the magnetic metals Cr, Fe and Co too low in energy beside many of their compounds, so one that has been made can seem unstable, most of all where that element is among its competing phases."], "structure": {"cell": {"a": 3.921, "b": 20.921, "c": 3.962}, "sites": [["Y", "4i", 0, 0.1689, 0], ["Co", "4j", 0, 0.3915, 0.5], ["Si", "4i", 0, 0.4436, 0], ["Si", "4j", 0, 0.0565, 0.5], ["Si", "4j", 0, 0.2846, 0.5]], "relaxed_in": "r²SCAN", "starting_structure": "a calculated one from the Open Quantum Materials Database"}, "values": {"unscreened_plasma_energy_of_free_electrons_eV": 3.77, "least_unscreened_plasma_energy_over_polarisations_eV": 2.82, "polarisation_of_plasmon_and_onset": "along a", "lowest_plasmon_eV": 17.63, "interband_onset_eV": null, "reflectance_percent": {"450 nm": 45, "550 nm": 42, "633 nm": 42, "650 nm": 42}, "permittivity_at_633_nm": {"ε1": 7.9, "ε2": 14}, "interband_ε2": {"0.5 eV": 50, "0.75 eV": 26, "1 eV": 17, "1.25 eV": 15, "1.5 eV": 12, "2 eV": 14, "3 eV": 16, "5 eV": 12}, "colour_CIELAB": {"L*": 71, "a*": 1, "b*": -3, "C*": 3}, "sunlight_absorbed_by_an_opaque_piece_percent": 51, "daylight_through_a_10_nm_film_percent": 31, "width_of_hyperbolic_range_eV": 0.0, "absorption_of_a_small_sphere_in_water_um2_per_um3": {"400 to 700 nm": 12, "700 to 1350 nm": 8.1}, "mean_interband_ε2_from_800_to_2500_nm": 21}, "ground_state": {"method": "r²SCAN", "program": "dft", "energy_above_hull_meV_per_atom": 9, "magnetic_order": "none"}, "notes_on_the_results": {"notes": ["The free electrons' plasma energy is 3.77 eV (4.4 along a, 2.8 along b and 4.0 along c). The plasmon is given for light polarised along a, where the crystal conducts best. That polarisation's ε₁ first rises through zero at 1.38 eV, but with an ε₂ of 15 that is too damped to count as a plasmon. The lowest zero that is sharp, or has little loss, is the plasmon at 17.63 eV.", "Up to 8 eV, the mean ε₂ of the transitions between bands has a local peak of 16 at 2.8 eV. For light polarised along a, the ε₂ of the transitions between bands is already over 1 at 0.3 eV, the lowest energy that is looked at, so no onset is given. A clear window, in which it stays under 1 just above the plasmon, is looked for only where the plasmon lies under 5 eV.", "At 633 nm, depending on the polarisation, it reflects 41% along a, 38% along b and 47% along c, a contrast of 9 points.", "Between 0.5 and 5 eV, a small sphere of it in water absorbs with its most prominent peak at 1.46 eV, where its cross-section for each volume is 10 μm² per μm³ and ε is 2.7 + 12i for the polarisation that absorbs most. By 5 eV that cross-section has risen further, to 40. The sphere's plasmon needs ε₁ near −3.5 and a small ε₂.", "From 4.54 eV to 5.26 eV, ε₁ is negative for one polarisation and positive for another, and that is the widest of several such stretches. But to count as hyperbolic it has to be larger in size than ε₂ in both, and no such range is 0.05 eV wide. Within that stretch it comes nearest at 5.00 eV, where ε is −1.1 + 11i along a, 1.5 + 13i along b and 0.66 + 13i along c."]}, "run_times": {"this_property": ["r²SCAN single point with independent-particle optics (10 atoms, 432 k-points, 111 bands, k·p interpolation between the k-points): 1.8 min on 4 vCPUs (AMD EPYC)."]}}